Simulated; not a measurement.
{"formula": "ScPO4", "space_group": "I4_1/amd", "property": "point defect", "of": {"defect": "Cl on O's site"}, "method": {"name": "HSE06 supercell at one k-point, with the atoms held where r²SCAN left them after a search in PBEsol, and corrected for its size", "program": "VASP 6.6.1, with our DFT code for the band gap and the permittivities, and pydefect 0.10.1 for the correction"}, "notes": ["Charges from +1 to −1 were calculated, in a supercell of 96 atoms whose images lie 11.0 Å apart. There, at one mean-value k-point, away from Γ, VASP relaxed eleven defect structures with PBEsol, and then, with r²SCAN, the best at each charge that the defect held. A relaxation stops, often at its first step in the second functional, once it is predicted to gain under 4 meV more in the first or 8 meV in the second, and that gain is counted. One that runs out of steps may have up to 50 meV left. The size correction (after Kumagai and Oba) uses a static permittivity of 10.2 to 12.7 by axis.", "Only the nearest neighbours are listed, so longer bonds may be left out.", "The remaining notes are on the crystal's structure and ground state.", "The gap in r²SCAN is typically 20 to 30% too narrow, by our tests."], "caution": "Some of these results are doubtful; see the notes after them.", "structure": {"origin_choice": 2, "cell": {"a": 6.591, "c": 5.793}, "sites": [["Sc", "4a", 0, 0.75, 0.125], ["P", "4b", 0, 0.25, 0.375], ["O", "16h", 0, 0.0698, 0.2065]], "relaxed_in": "r²SCAN", "starting_structure": "a measured one from the Crystallography Open Database"}, "values": {"host_band_gap_eV": 6.7, "stable_charges": [1, -1], "transition_levels": [{"charges": "+1/-1", "above_valence_band_eV": 4.47, "below_conduction_band_eV": 2.23}]}, "ground_state": {"method": "r²SCAN", "program": "our DFT code", "energy_above_hull_meV_per_atom": 0, "magnetic_order": "none"}, "notes_on_the_results": {"notes": ["VASP then ran HSE06 on three of the defect's structures and on the perfect cell, with the atoms held. Those are the states that were stable in r²SCAN or might become so, and the hybrid hasn't tested any other charge. The valence-band top is the perfect cell's highest level, moved by r²SCAN's step from its k-point to the true top, and the gap of 6.7 eV is HSE06's by our DFT code.", "As the Fermi level rises through the gap, the defect's charge goes from +1 to −1. (+1/−1) lies 4.47 eV above the valence-band top and 2.23 eV below the conduction-band bottom. It takes more than one electron at once (negative U), and there the charge 0 lies 0.66 eV higher.", "Counting from the valence-band top, the study from r²SCAN's energies, in the same gap, has (+1/−1) at 4.40 eV.", "At a charge of +1, it has 1 P at 1.98 Å and 2 Sc at 2.43 to 2.50 Å, where O had 1 P at 1.54 Å and 2 Sc at 2.16 to 2.26 Å. At a charge of −1, it has 2 Sc at 2.33 to 2.45 Å, 6 O at 2.62 to 2.81 Å and 1 P at 2.75 Å, where O had 1 P at 1.54 Å, 2 Sc at 2.16 to 2.26 Å and 6 O at 2.38 to 2.82 Å, and one P atom has moved 1.2 Å away from the defect's site.", "HSE06 often makes so wide a gap too narrow, by a few tenths of an eV or, in the widest, by over 2 eV, so levels may lie further from one edge or both than is given, and one just inside the true gap may be missed."], "on_the_method": {"known_error": "Twenty donors' levels were 0.13 eV from measured ones on average, but the eight deeper than 0.1 eV were 0.3 off and the worst 1.2."}}, "run_times": {"this_property": ["Our DFT code, r²SCAN single point (12 atoms, 72 k-points): 6 s on 4 vCPUs (Intel Xeon Platinum 8375C).", "Our DFT code, HSE06 single point with band energies (12 atoms, 45 k-points, bands at 3 k-points): 20 s on 16 vCPUs (AMD EPYC).", "Our DFT code, r²SCAN single point with band energies (12 atoms, 192 k-points, bands at 4 k-points): 6 s on 4 vCPUs (AMD EPYC).", "Our DFT code, r²SCAN DFPT Γ-point phonons, permittivity and Born charges with their ground state (12 atoms, 72 k-points, further k-points of its own for the field's response): 12 s on 16 vCPUs (Intel Xeon).", "pydefect, finite-size charge corrections, 12 runs: 2 to 4 s each on 4 vCPUs (AMD EPYC), summing to 36 s.", "Its runs, timed or not, include those on the perfect crystal, and the semilocal search for the defect's structures."]}}